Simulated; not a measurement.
{"step": "CH2C(C)O* → CH2* + CCO*", "face": "Ru(0001)", "about": "Part of a network of reactions for the thermal atomic layer deposition of Ru on itself. The slab was cut from the crystal at rev-vdW-DF2's lattice (a = 2.711, c = 4.276 Å), and is 6.4 Å thick, with its lowest 50% of atoms held. In rev-vdW-DF2's tests of this slab with Cl, CO and an adatom, a finer k-mesh than the energies' moved an energy of adsorption by up to 0.01 eV (0.5%), a wider cell (where the site was the same) by 0.01 eV (0.6%), and more held layers by 0.07 eV (3.3%), where the percentages are of those energies' mean size.", "method": "Plane-wave PAW DFT in our DFT code. rev-vdW-DF2 made the structures and vibrations, from starts that learned potentials proposed, and r²SCAN+rVV10, optB88-vdW and RPBE are single points on those structures. optB88-vdW is close kin to rev-vdW-DF2, so their agreement shows little, and RPBE has no dispersion, so it binds large fragments too weakly. A star marks what is adsorbed. Each fragment is alone in its cell on a clean face, where a film that grows is crowded and rough. Energies are electronic, with no zero-point energy unless they say so. The slab is Ru64, with its lowest 32 atoms held, in a cell of 1.02 nm² by 22.5 Å, with a dipole correction. Its k-mesh is 2×2 shifted for structures and 3×3 shifted for energies, which are extrapolated from a Gaussian smearing of 0.2 eV. Each energy had a search for lower electronic states. rev-vdW-DF2's also tested for a magnet, and the other methods have spin only where it found one. Wavenumbers are with the slab held still, so by the reduced mass the stretch of a bond to one of its atoms is too low, by up to about half where that atom is much the lighter. Reactants and products are each at their lowest found, and apart, from runs that aren't among those timed here. Atoms count as bonded within 1.22 times the sum of their covalent radii plus 0.1 Å, and hollows of different stacking aren't told apart.", "search": "The learned potential PET-MAD began 18 scans and 40 guesses with the bonds half made, and refined the lowest, which it also tried at 24 other places. Another learned potential climbed from 32 copies of the lowest tops. DFT tried 2 of the lowest paths, and a lower one may exist. Moves between sites and conformers are taken to be faster than the step. One calculator jumped between all these structures, which is the likely cause of any warning on its trajectory's energy.", "known_errors": ["Against 15 barriers of small molecules on Ru, Rh, Ir and NiAl, derived from measurements (three are those of functionals that match molecular beams, one of them RPBE), the mean absolute error was 0.41 eV (46% of the mean size) in rev-vdW-DF2, 0.50 (55%) in r²SCAN+rVV10, 0.35 (39%) in optB88-vdW and 0.16 (18%) in RPBE. On average rev-vdW-DF2 put the 7 from the gas 0.56 eV (77%) too low, the 5 splittings on the surface 0.29 eV (31%) too low and the 3 recombinations 0.28 eV (22%) too high. In rev-vdW-DF2, 29 differences between them of over 0.2 eV (0.87 on average) were 58% off, and 86% had the right sign. So rev-vdW-DF2 missed our pass mark (0.2 eV and 25%, with differences under 50% off and 85% right in sign). RPBE met it. Trends between faces are barely tested. No measured case had a halogen, a precursor or a large ligand, or was on Mo or a silicide.", "A random 162 steps were searched again on PET-MAD alone, about three times as hard and from another seed. In rev-vdW-DF2 its top was over 0.1 eV lower (about 14% of a typical barrier) in 24, and that much higher in 11. Only 10 of the lower ones were converged saddles that lead to the products, and those were at most 0.5 eV lower.", "As a test of the program alone, VASP made r²SCAN+rVV10 single points on the same structures for 1099 steps of smaller fragments without spin. Its barriers differed from our DFT code's by a mean 0.004 eV (0.6% of their mean size), and by at most 0.03."], "outcome": "The top is a saddle that was converged on DFT's forces, with a negative curvature along its mode. DFT relaxations from its two sides gave the structures before and after it. Those could stop at 0.05 eV/Å, so either may be a shelf and no true minimum.", "top_above_the_reactants_eV": {"rev-vdW-DF2": 0.54, "r²SCAN+rVV10": 0.63, "optB88-vdW": 0.61, "RPBE": 0.41, "range": "0.22 eV, 40% of their mean size (0.09 eV without RPBE)"}, "reaction_energy_eV": {"rev-vdW-DF2": -0.27, "r²SCAN+rVV10": -0.24, "optB88-vdW": -0.24, "RPBE": -0.49, "range": "0.25 eV, 81% of their mean size (0.03 eV without RPBE)", "signs": "agree"}, "rates": {"about": "By transition-state theory, at kT/h over the highest in free energy of the top and the two sides, with no tunnelling, diffusion or count of equivalent paths. Where two fragments meet, a constant is per site, and is to be multiplied by both coverages. The adsorbate's atoms vibrate harmonically on a rigid slab, with imaginary modes and those under 50 cm⁻¹ raised to that, which understates the entropy of what is loosely bound.", "°C": [200, 300, 400], "forward": {"rev-vdW-DF2_zero_point_change_to_the_top_eV": -0.12, "rev-vdW-DF2_prefactor_over_the_top_at_300_°C_per_s": "2.5e+13", "log10_rate_constant_per_s": {"rev-vdW-DF2": [8.8, 9.7, 10.3], "r²SCAN+rVV10": [7.9, 9.0, 9.7], "optB88-vdW": [8.1, 9.1, 9.8], "RPBE": [10.3, 10.9, 11.3], "range": [2.4, 1.9, 1.6], "range_without_RPBE": [0.9, 0.7, 0.6]}}, "backward": {"rev-vdW-DF2_zero_point_change_to_the_top_eV": 0.01, "rev-vdW-DF2_prefactor_over_the_top_at_300_°C_per_s": "1.6e+12", "log10_rate_constant_per_s": {"rev-vdW-DF2": [3.5, 5.0, 6.1], "r²SCAN+rVV10": [2.9, 4.6, 5.7], "optB88-vdW": [3.0, 4.6, 5.8], "RPBE": [2.6, 4.3, 5.5], "range": [0.9, 0.7, 0.6], "range_without_RPBE": [0.6, 0.4, 0.4]}}}, "in_rev-vdW-DF2": {"apart": {"CH2C(C)O*": "C to 3 Ru; C to 1 Ru (×2); O to 1 Ru", "CH2*": "C to 3 Ru; H to 1 Ru", "CCO*": "C to 3 Ru"}, "along_the_path": {"before": {"eV_against_the_top_on_the_structures_mesh": -0.28, "parting_C2–C3_Å": 1.53, "bonded": "C to 3 Ru; C to 1 Ru; C to 2 Ru; H to 1 Ru"}, "top": {"eV_against_the_top_on_the_structures_mesh": 0.0, "parting_C2–C3_Å": 1.91, "bonded": "C to 3 Ru (×2); C to 1 Ru"}, "after": {"eV_against_the_top_on_the_structures_mesh": -0.73, "parting_C2–C3_Å": 3.24, "bonded": "C to 3 Ru (×2); H to 1 Ru"}}, "at_the_top": {"bonds_to_the_slab_Å": {"C1–Ru(s)": [2.01, 2.02, 2.09], "C2–Ru(s)": [2.38], "C3–Ru(s)": [2.13, 2.24, 2.31]}, "own_bonds_Å": {"C1–C2": 1.43, "C2–C3": 1.91, "C3–H4": 1.1, "C3–H5": 1.15, "C2–O6": 1.2}, "bader_charge_e": -0.92, "bader_charges_e": {"C1": -0.49, "C2": 0.96, "C3": -0.46, "H4": 0.09, "H5": 0.04, "O6": -1.06}, "work_function_eV": {"clean": 5.3, "with_it": 5.51}, "d_band_centre_of_the_bonded_atoms_when_clean_eV": -1.46, "largest_move_of_a_slab_atom_Å": 0.12, "wavenumbers_cm-1": "435i 65 147 258 281 391 409 487 526 546 578 785 864 1025 1285 1769 2508 2934", "structure_Å": "C1 0.00 0.00 1.27; C2 -0.07 0.96 2.32; C3 -1.28 2.28 1.63; H4 -1.14 3.09 2.37; H5 -2.18 1.67 1.98; O6 0.33 1.19 3.42; Ru(s) -1.40 -0.78 0.06; Ru(s) 1.45 -0.76 0.08; Ru(s) 0.04 1.71 0.06; Ru(s) -2.70 1.64 0.03; Ru(s) -1.32 3.96 0.05"}}, "run_times": ["a search for a fragment's poses with the learned potential PET-MAD (70 atoms): 164 s on 16 vCPUs (AMD EPYC).", "a search for a step's saddles with the learned potential PET-MAD (70 atoms): 503 s on 16 vCPUs (AMD EPYC).", "rev-vdW-DF2 search for a saddle and its ends in our DFT code, with the learned potential PET-MAD choosing the steps, 2 runs (70 atoms): 258 to 279 s each on 16 vCPUs (AMD EPYC).", "rev-vdW-DF2 relaxation of a slab in our DFT code (64 atoms): 29 s on 16 vCPUs (AMD EPYC).", "rev-vdW-DF2 single point on a slab in our DFT code, with a search for lower electronic states, 3 runs (64 to 70 atoms): 16 to 310 s each on 16 vCPUs (AMD EPYC).", "r²SCAN+rVV10 single point on a slab in our DFT code, with a search for lower electronic states, 2 runs (64 to 70 atoms): 123 to 130 s each on 16 vCPUs (AMD EPYC).", "optB88-vdW single point on a slab in our DFT code, with a search for lower electronic states, 2 runs (64 to 70 atoms): 32 to 55 s each on 16 vCPUs (AMD EPYC).", "RPBE single point on a slab in our DFT code, with a search for lower electronic states, 2 runs (64 to 70 atoms): 24 to 39 s each on 16 vCPUs (AMD EPYC).", "searches for saddles and their ends with a learned potential, and not DFT (70 atoms): 15 s on one shared H100.", "rev-vdW-DF2 force constants of an adsorbate by finite differences in our DFT code (70 atoms): 471 s on 16 vCPUs (AMD EPYC)."]}